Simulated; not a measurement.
{"formula": "V12Ga3Si", "space_group": "Pmmm", "property": "altermagnetism and spin splitting", "method": {"name": "r²SCAN", "program": "dft", "known_error": "Its classing of a given order agreed with a second analysis for all 137 antiferromagnets in our tests, so it is as sure as the calculated order and structure."}, "notes": ["In the calculated order, spins are opposed in all of the V2–V2 pairs at 2.30 Å and in all of the V4–V4 pairs at 2.35 Å. An element's sites are numbered as they come in the structure. The real crystal's pattern can be another.", "The remaining notes are on the crystal's structure and ground state.", "r²SCAN can give a metal moments that are too large, or that the real one lacks, and can choose the wrong order."], "caution": "The crystal's structure or ground state is in some doubt; see the notes after the results.", "structure": {"cell": {"a": 4.762, "b": 4.752, "c": 9.503}, "sites": [["V", "2i", 0.2496, 0, 0], ["V", "2j", 0.2583, 0, 0.5], ["V", "2r", 0, 0.5, 0.125], ["V", "2r", 0, 0.5, 0.3762], ["V", "4v", 0.5, 0.2519, 0.257], ["Ga", "1f", 0.5, 0.5, 0], ["Ga", "2q", 0, 0, 0.2516], ["Si", "1h", 0.5, 0.5, 0.5]], "relaxed_in": "r²SCAN", "starting_structure": "a calculated one from the Alexandria database"}, "values": {"is_altermagnet": false, "largest_spin_moment_within_a_sphere_μB": 1.07}, "ground_state": {"method": "r²SCAN", "program": "dft", "energy_above_hull_meV_per_atom": 31, "magnetic_order": "antiferromagnetic"}, "notes_on_the_results": {"notes": ["It isn't an altermagnet, since a translation takes one spin's atoms to the other's, which makes the two spins' bands the same at every k-point. None of the orders that were searched is one.", "The remaining notes are on the crystal's structure and ground state.", "In its magnetic order, a distortion shifts atoms by up to 0.01 Å, which is averaged out in the structure that is given."]}}